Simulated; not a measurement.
{"fragment": "CF3C(O)CCO", "formula": "C4O2F3", "face": "Rh(100)", "about": "Part of a network of reactions for the thermal atomic layer deposition of Rh on itself. The slab was cut from the crystal at rev-vdW-DF2's lattice (a = 3.811 Å), and is 7.6 Å thick, with its lowest 60% of atoms held. In rev-vdW-DF2 its surface energy is 14% above that of the lowest face that was tried, (111). In rev-vdW-DF2's tests of this slab with Cl, CO and an adatom, a finer k-mesh than the energies' moved an energy of adsorption by up to 0.01 eV (0.6%), a wider cell (where the site was the same) by 0.007 eV (0.4%), and more held layers by 0.02 eV (1.1%), where the percentages are of those energies' mean size.", "method": "Plane-wave PAW DFT. rev-vdW-DF2 made the structures and vibrations, from starts that learned potentials proposed, and r²SCAN+rVV10, optB88-vdW and RPBE are single points on those structures. optB88-vdW is close kin to rev-vdW-DF2, so their agreement shows little, and RPBE has no dispersion, so it binds large fragments too weakly. A star marks what is adsorbed. Each fragment is alone in its cell on a clean face, where a film that grows is crowded and rough. Energies are electronic, with no zero-point energy unless they say so. The slab is Rh80, with its lowest 48 atoms held, in a cell of 1.16 nm² by 25 Å, with a dipole correction. Its k-mesh is 2×2 shifted for structures and 3×3 for energies, which are extrapolated from a Gaussian smearing of 0.2 eV. Each energy had a search for lower electronic states. rev-vdW-DF2's also tested for a magnet, and the other methods have spin only where it found one. Free molecules and solids were relaxed in rev-vdW-DF2 too, in cells and meshes of their own, and each method has one cutoff for them and the slab. Atoms count as bonded within 1.22 times the sum of their covalent radii plus 0.1 Å, and hollows of different stacking aren't told apart. Wavenumbers are with the slab held still, so by the reduced mass the stretch of a bond to one of its atoms is too low, by up to about half where that atom is much the lighter.", "search": "The learned potential PET-MAD relaxed 112 starts, which were made by docking it at random sites. It then tried 96 changes to the lowest. Another learned potential relaxed 144 more starts. DFT relaxed 5 of the proposed structures.", "known_errors": ["Against 9 binding energies of H, O and small molecules on Ru, Rh and Ir, derived from measurements, the mean absolute error was 0.33 eV (29% of the mean size) in rev-vdW-DF2, 0.49 (43%) in r²SCAN+rVV10, 0.33 (29%) in optB88-vdW and 0.29 (25%) in RPBE. In rev-vdW-DF2, all of them were too strong. RPBE's error is mostly that of NH₃ and two alkanes, which it binds too weakly or not at all. In rev-vdW-DF2, 7 differences between them of over 0.2 eV (0.61 on average) were 25% off, and 100% had the right sign. So rev-vdW-DF2 missed our pass mark (0.2 eV and 25%, with differences under 50% off and 85% right in sign). Trends between faces are barely tested. No measured case had a halogen, a precursor or a large ligand, or was on Mo or a compound.", "A random 75 early fragments were searched again, about three times as hard and from another seed. In rev-vdW-DF2 that found a state over 0.1 eV lower (3% of a mean formation energy) in 6 of them, by at most 0.8 eV. The larger ones among them had had about 50 to 65 starts on PET-MAD, where later ones have 112."], "first_starts_that_became_something_else_on_PET-MAD": {"CCC(CF3)O* + O*": 1, "CFC(O)CCO* + 2 F*": 1}, "formation_energy_eV": {"reaction": "2 H2O(g) + 4 CH4(g) + 3 HF(g) → CF3C(O)CCO* + 11.5 H2(g)", "rev-vdW-DF2": 6.31, "r²SCAN+rVV10": 6.67, "optB88-vdW": 6.15, "RPBE": 8.66, "range": "2.51 eV, 36% of their mean size (0.52 eV without RPBE)", "signs": "agree"}, "in_rev-vdW-DF2": {"bonded": "C to 2 Rh (×2); C to 1 Rh; O to 2 Rh", "bonds_to_the_slab_Å": {"C2–Rh(s)": [2.13, 2.46], "C3–Rh(s)": [1.99, 2.07], "C4–Rh(s)": [2.18], "O5–Rh(s)": [2.13, 2.23]}, "own_bonds_Å": {"O1–C2": 1.21, "C2–C3": 1.48, "C3–C4": 1.44, "C4–O5": 1.36, "C4–C6": 1.53, "C6–F7": 1.35, "C6–F8": 1.35, "C6–F9": 1.35}, "bader_charge_e": -0.92, "bader_charges_e": {"O1": -1.01, "C2": 0.8, "C3": -0.19, "C4": 0.55, "O5": -0.97, "C6": 1.78, "F7": -0.61, "F8": -0.63, "F9": -0.63}, "work_function_eV": {"clean": 5.37, "with_it": 5.93}, "d_band_centre_of_the_bonded_atoms_when_clean_eV": -1.69, "largest_move_of_a_slab_atom_Å": 0.14, "wavenumbers_cm-1": "44 53 55 98 148 164 194 202 277 324 342 371 427 466 497 561 573 634 684 758 914 1048 1084 1105 1172 1280 1619", "poses_and_their_eV_above_it_on_the_structures_mesh": [["C to 2 Rh (×2); C to 1 Rh; O to 2 Rh", 0.0], ["O to 1 Rh; C to 2 Rh (×2); C to 1 Rh; O to 2 Rh", 0.06], ["C to 1 Rh (×2); C to 2 Rh; O to 1 Rh", 0.38]], "structure_Å": "O1 0.00 0.00 2.71; C2 -0.66 -0.03 1.69; C3 -2.09 0.21 1.42; C4 -3.27 -0.45 1.91; O5 -4.53 0.02 1.65; C6 -3.26 -1.35 3.14; F7 -3.40 -0.61 4.26; F8 -2.11 -2.05 3.24; F9 -4.28 -2.24 3.12; Rh(s) 0.28 1.51 0.02; Rh(s) 0.21 -1.16 0.11; Rh(s) -2.38 1.58 0.01; Rh(s) -2.47 -1.31 0.07; Rh(s) -5.08 1.50 0.08; Rh(s) -5.14 -1.26 0.06"}, "run_times": ["a search for a fragment's poses with the learned potential PET-MAD (89 atoms): 1,497 s on 16 vCPUs (Intel Xeon).", "relaxations with a learned potential, and not DFT (89 atoms): 35 s on one shared H100.", "rev-vdW-DF2 relaxation of a slab, 6 runs (80 to 89 atoms): 67 to 222 s each on 16 vCPUs (AMD EPYC, Intel Xeon).", "rev-vdW-DF2 single point on a slab, with a search for lower electronic states, 4 runs (80 to 89 atoms): 36 to 917 s each on 16 vCPUs (AMD EPYC).", "r²SCAN+rVV10 single point on a slab, with a search for lower electronic states, 2 runs (80 to 89 atoms): 157 to 291 s each on 16 vCPUs (AMD EPYC).", "optB88-vdW single point on a slab, with a search for lower electronic states, 2 runs (80 to 89 atoms): 79 to 129 s each on 16 vCPUs (AMD EPYC, Intel Xeon).", "RPBE single point on a slab, with a search for lower electronic states, 2 runs (80 to 89 atoms): 49 to 153 s each on 16 vCPUs (AMD EPYC, Intel Xeon).", "rev-vdW-DF2 force constants of an adsorbate by finite differences in the DFT code, 2 runs (89 atoms): 521 to 1,314 s each on 16 vCPUs (AMD EPYC, Intel Xeon)."]}